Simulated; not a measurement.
{"formula": "Cs5CuBi2", "space_group": "R-3m", "property": "spin–orbit splittings at the band edges", "method": {"name": "r²SCAN with spin–orbit coupling", "program": "dft", "known_error": "In our tests on 11 semiconductors with no atom heavier than tellurium, r²SCAN's split-off energies were typically 5% under the measured ones (in Carrier and Wei, arXiv:cond-mat/0403409), while its gaps are usually too narrow, and its spin splittings have had only one test against measurement (Sakano et al., arXiv:1205.3005)."}, "notes": ["The bands, and so the gap, were made self-consistent with spin–orbit coupling, with no atom moved.", "The crystal has an inversion, which with time reversal keeps every level twofold, so no band's spins are split.", "Coordinates of k are in the reciprocal axes of the conventional cell.", "The remaining notes are on the crystal's structure and ground state.", "With spin–orbit coupling a gap in r²SCAN+rVV10 is usually too narrow, so it needn't be nearer the real one than the gap without."], "caution": "The crystal's structure or ground state is in some doubt; see the notes after the results.", "values": {"r²SCAN_gap_without_the_coupling_eV": 1.0, "r²SCAN_gap_with_the_coupling_eV": 0.82, "valence_top_at": "zone-boundary point k = (0.5, 0, 0.5)", "conduction_bottom_at": "Γ", "valence_spin_splitting_meV": 0, "valence_spin_splitting_coefficient_α_eV_Å": 0, "conduction_spin_splitting_meV": 0, "conduction_spin_splitting_coefficient_α_eV_Å": 0}, "structure": {"cell": {"a": 6.471, "c": 29.751}, "sites": [["Cs", "3a", 0, 0, 0], ["Cs", "6c", 0, 0, 0.1433], ["Cs", "6c", 0, 0, 0.2842], ["Cu", "3b", 0, 0, 0.5], ["Bi", "6c", 0, 0, 0.4142]], "relaxed_in": "r²SCAN+rVV10", "starting_structure": "a calculated one from the Alexandria database"}, "ground_state": {"method": "r²SCAN+rVV10", "program": "dft", "energy_above_hull_meV_per_atom": 31, "magnetic_order": "none"}, "notes_on_the_results": {"notes": ["Without the coupling, neither edge is a threefold level that lies clear of the other bands, so no split-off energy is given.", "The remaining notes are on the crystal's structure and ground state.", "At its size, the gap in r²SCAN+rVV10 is typically 20 to 40% too narrow, by our tests, and can be under half the real one."]}, "run_times": {"this_property": ["r²SCAN single point, 2 runs (8 atoms): 10 s (36 k-points) and 15 s (108 k-points) on 4 vCPUs (Intel Xeon).", "r²SCAN single point with band energies, 2 runs (8 atoms, 36 k-points): 15 s (bands at 19 k-points) and 25 s (bands at 40 k-points) on 4 vCPUs (Intel Xeon).", "r²SCAN+SOC single point with band energies (8 atoms, 36 k-points, with a search for the band edges over many further k-points): 20 s on 16 vCPUs (Intel Xeon).", "Together these used 9.7 vCPU-minutes."]}}